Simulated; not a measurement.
{"material": "P2₁/c La₂Si₂O₇(001) on Fm-3m Al(100)", "what": "A dielectric film's permittivity, and the inverse capacitance of its ideal interface, calculated in r²SCAN+rVV10", "check_against_measurements": "The interface capacitance from this method failed its check against measurements, so it is only an ideal, abrupt interface's and shouldn't be taken for a real device's. On six measured capacitors it did worse than guessing, being about 60 m²/F too low for two of amorphous Al₂O₃, for which sapphire stood in, and from 7 too low to 9 too high for the others. The permittivities were far better than guessing, but also missed the bars that were set beforehand: the static one through a few crystals with soft modes, and the electronic one narrowly.", "cell": {"method": "Both lattices are from r²SCAN+rVV10 in VASP, and the electrode is strained to fit the film. This is the pair's smallest fit, whose faces needn't be those that would grow. The learned potential PET-MAD, with D3's dispersion, relaxed 32 placings and chose the endings and how the two lie. r²SCAN+rVV10 in our DFT code then relaxed the stack to 0.01 eV/Å, within any symmetry that it nearly had, and with the electrode's last 3 Å held where that potential left it. The DFT runs have no spin. It wasn't searched for unstable modes, and nothing tests whether the two would react.", "film": {"bulk_lattice_lengths_A": [5.424, 8.746, 14.177], "atoms": 110, "thickness_between_outer_atoms_A": 33.2, "plane_at_the_interface_before_relaxing": "1 La and 2 O"}, "electrode": {"bulk_lattice_lengths_A": [3.978, 3.978, 3.978], "atoms": 30, "thickness_between_outer_atoms_A": 8.0, "plane_at_the_interface_before_relaxing": "6 Al", "strain_in_the_plane": "+3.6% and −3.6%"}, "shortest_distance_across": "1.86 Å, from the electrode's Al to the film's O"}, "definitions": "The permittivity is along the film's normal. For a film of thickness t, 1/C per area is t/(ε ε₀) plus this one interface's inverse capacitance, and a capacitor's other interface adds its own. t counts from where the film would begin if all its atoms had the density of its middle, and each Å by which that plane is moved into the film adds 11.29/ε m²/F. A negative value only means that the film acts thinner than t. The added oxide thickness is the same quantity in Å of SiO₂. The electrode's imperfect screening is included. A small part of that, the Fermi level's rise within its bands, was worked out from its levels outside the program. Here t counts from 1.94 Å above the electrode's highest atom. Our DFT code's own output counts t from the input's dielectric_boundary, midway between the two sides, and lacks that small part, so it prints another value.", "with_relaxed_ions": {"method": "r²SCAN+rVV10, on 5×3 k-points with 0.15 eV of Gaussian smearing. A charged sheet over the film draws in 3×10¹² holes per cm², and the values come from a straight line through the potential's change in the film. The ions relax in its field, at 0 K, with the film free along its normal and in shear but clamped in its plane. Constant forces cancel those that the first relaxation left. Electrons were tried first, with frozen ions, and gave no value.", "program": "Our DFT code (PAW, 500 eV)", "known_error": "The permittivity was a median of 4% from measurements at room temperature, on 39 crystals, but four of the five measured above 30 came out 18 to 110% too high. The inverse capacitance failed its check, and in trials on about 40 stacks a thicker film, a tighter relaxation or an electrode's finer k-mesh moved it by up to 0.8 m²/F, but for one that then fell into another structure.", "errors_from_the_lines_bend_and_any_leak_alone": {"permittivity": 0.01, "inverse_capacitance_m2_per_F": 0.02}, "static_permittivity": 10.7, "inverse_interface_capacitance_m2_per_F": 2.0, "added_oxide_thickness_A": 0.7}, "with_frozen_ions": {"method": "r²SCAN+rVV10, on 5×3 k-points with 0.15 eV of Gaussian smearing. A charged sheet over the film draws in 3×10¹² holes per cm², and the values come from a straight line through the potential's change in the film. The ions are frozen. Electrons were tried first, with frozen ions, and gave no value.", "program": "Our DFT code (PAW, 500 eV)", "known_error": "The permittivity was 5% too high on average, against 36 measured crystals. This inverse capacitance wasn't compared with measurements. A k-mesh twice as fine moved it by up to 0.3 m²/F on ten electrodes. VASP repeated it within 0.5 on five of the six stacks that had a value in both codes.", "errors_from_the_lines_bend_and_any_leak_alone": {"permittivity": 0.0009, "inverse_capacitance_m2_per_F": 0.02}, "electronic_permittivity": 3.27, "inverse_interface_capacitance_m2_per_F": 2.0, "added_oxide_thickness_A": 0.7}, "bulk_crystal": {"method": "The dielectric response of the film's bulk crystal in r²SCAN+rVV10, along the film's normal, at 0 K and in a fixed cell", "program": "our DFT code", "known_error": "Against measurements, the electronic value was 5% too high on average (41 crystals). The static one was a median of 5% off (43), but up to 60% too high where a mode is soft, and over three times too high in rutile.", "warnings": ["Some of these results are doubtful; see the notes after them."], "pressure_at_this_lattice_GPa": -0.1, "static_permittivity": 10.7, "electronic_permittivity": 3.27, "notes_on_the_results": {"warnings": ["The static dielectric tensor may be off by 0.1% because a polar mode is soft. Rerun with .accuracy('high') and without any SCF tolerance, then compare the two tensors."]}}, "structure": {"about": "As relaxed above. The first 110 atoms are the film's.", "cell_in_the_plane_A": [[5.424, 0.0], [0.0, 8.746]], "symbols": "O O La Si O O La O O O Si Si O O O La O O Si La O O O O La Si O O La O O O Si Si O O O La O O Si La O O O O La Si O O La O O O Si Si O O O La O O Si La O O O O La Si O O La O O O Si Si O O O La O O Si La O O O O La Si O O La O O O Si Si O O O La O O Si La O O Al Al Al Al Al Al Al Al Al Al Al Al Al Al Al Al Al Al Al Al Al Al Al Al Al Al Al Al Al Al", "positions_A": "0.73 4.29 48.01; 3.78 3.62 49.04; 2.03 2.62 48.09; 4.56 4.52 47.94; 4.14 6.06 47.82; 1.38 7.28 46.61; 4.44 7.79 46.53; 0.31 1.56 46.57; 4.03 3.75 46.51; 3.17 1.33 46.27; 4.45 2.30 45.89; 1.60 6.86 45.08; 2.99 7.55 44.54; 1.55 5.29 44.69; 0.35 7.64 44.33; 1.58 1.12 44.31; 4.73 2.28 44.31; 2.08 3.09 43.27; 1.70 4.65 43.18; 4.34 7.28 42.39; 2.93 5.29 42.33; 0.35 4.89 42.30; 2.88 0.57 42.12; 0.28 0.95 42.09; 4.28 2.92 41.99; 1.52 0.29 41.26; 1.19 7.46 41.20; 3.99 6.52 40.13; 1.61 5.51 40.10; 2.88 3.29 39.96; 1.64 0.89 39.75; 0.29 3.23 39.74; 1.64 2.44 39.28; 4.22 6.66 38.54; 0.15 5.88 38.08; 4.21 8.21 38.07; 2.97 5.81 37.88; 4.24 3.59 37.74; 1.89 2.56 37.70; 4.70 1.65 36.63; 4.35 8.83 36.57; 1.57 6.20 35.86; 0.16 8.18 35.75; 2.99 8.58 35.71; 0.10 4.20 35.56; 2.93 3.81 35.52; 1.52 1.83 35.40; 4.17 4.46 34.70; 3.81 6.03 34.65; 1.20 6.92 33.57; 4.27 7.97 33.52; 0.12 1.45 33.39; 4.30 3.85 33.19; 2.95 1.51 33.17; 4.30 2.30 32.72; 1.44 6.80 31.99; 2.80 7.59 31.53; 1.44 5.25 31.51; 0.20 7.65 31.32; 1.47 1.13 31.18; 4.55 2.18 31.13; 1.93 3.07 30.06; 1.58 4.64 30.01; 4.23 7.27 29.30; 2.81 5.29 29.19; 0.22 4.89 29.15; 2.76 0.52 28.99; 0.16 0.92 28.95; 4.17 2.90 28.84; 1.40 0.27 28.13; 1.04 7.44 28.07; 3.87 6.52 27.02; 1.50 5.50 26.96; 2.77 3.28 26.82; 1.53 0.89 26.63; 0.17 3.22 26.61; 1.53 2.44 26.16; 4.10 6.66 25.43; 0.03 5.87 24.96; 4.11 8.21 24.98; 2.86 5.82 24.75; 4.12 3.60 24.60; 1.76 2.58 24.57; 4.58 1.65 23.53; 4.23 8.82 23.48; 1.46 6.17 22.73; 0.04 8.17 22.64; 2.87 8.56 22.62; 5.40 4.20 22.38; 2.81 3.81 22.38; 1.40 1.84 22.29; 4.04 4.45 21.51; 3.67 6.02 21.45; 1.04 6.84 20.44; 4.16 8.02 20.47; 5.39 1.49 20.34; 4.14 3.83 20.00; 2.75 1.53 20.13; 4.12 2.25 19.59; 1.30 6.87 18.87; 2.66 7.69 18.47; 1.30 5.42 18.16; 0.09 7.80 18.27; 1.30 1.31 18.07; 4.32 1.88 18.05; 1.48 3.15 16.91; 1.33 4.70 16.68; 4.04 7.05 16.56; 2.57 5.34 15.83; 5.43 5.22 15.87; 2.66 8.26 6.00; 4.01 6.80 8.03; 2.66 8.24 10.01; 4.01 6.82 12.04; 2.65 8.37 13.95; 2.66 5.34 6.00; 4.01 3.89 8.03; 2.65 5.34 10.06; 4.01 3.86 12.01; 2.67 5.31 13.98; 2.66 2.43 6.00; 4.01 0.97 8.03; 2.66 2.44 10.00; 4.01 0.97 11.93; 2.66 2.40 13.95; 5.37 8.26 6.00; 1.30 6.80 8.03; 5.37 8.25 10.01; 1.30 6.80 12.06; 5.38 8.33 13.93; 5.37 5.34 6.00; 1.30 3.89 8.03; 5.37 5.34 10.06; 1.30 3.86 12.03; 5.35 5.26 14.00; 5.37 2.43 6.00; 1.30 0.97 8.03; 5.37 2.44 9.99; 1.30 0.98 11.94; 5.35 2.37 13.94"}, "run_times": ["structure search with the learned potential PET-MAD and D3 (140 atoms): 605 s on 16 vCPUs (AMD EPYC).", "r²SCAN+rVV10 relaxation of the stack in our DFT code (140 atoms): 1,129 s on 16 vCPUs (AMD EPYC).", "r²SCAN+rVV10 gating of the stack with frozen ions in our DFT code, 2 runs (140 atoms): 749 to 806 s each on 16 vCPUs (AMD EPYC).", "r²SCAN+rVV10 gating of the stack with relaxed ions in our DFT code (140 atoms): 2,304 s on 32 vCPUs (AMD EPYC).", "r²SCAN+rVV10 dielectric response of the bulk crystal in our DFT code (44 atoms): 197 s on 32 vCPUs (AMD EPYC)."]}